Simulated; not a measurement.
{"formula": "CsAg2MoCl8", "space_group": "P-1", "property": "magnetic ground state among collinear orders", "method": {"name": "r²SCAN+U+rVV10 (U = 2.7 eV on Mo)", "program": "dft", "known_error": "On oxides and halides with a U in our tests, it told rightly whether a magnet has a net moment or is an antiferromagnet in 158 of 184, missed measured ordered moments by 0.3 μB on average, and gave an order to 10 of 11 that really have none. Its competing phases and elements may have used any of our builds. Put on one zero, their energies agreed within 0.13 meV per atom in nine of ten, but about one magnetic run in fifty ended in another state."}, "notes": ["The moments are spins alone, and a site's is that within a sphere whose radius is about 0.4 of its atom's shortest bond. That holds only a third to three quarters of a 4d or 5d ion's spin.", "A label such as Cl3 counts that element's sites, in the structure's order.", "The polarisation is averaged over about 0.1 eV."], "caution": "Some of these results are doubtful; see the notes after them.", "structure": {"cell": {"a": 6.508, "b": 6.391, "c": 7.796, "alpha": 79.31, "beta": 85.18, "gamma": 88.53}, "sites": [["Cs", "1a", 0, 0, 0], ["Ag", "2i", 0.5033, 0.4841, 0.7664], ["Mo", "1g", 0, 0.5, 0.5], ["Cl", "2i", 0.0324, 0.5548, 0.789], ["Cl", "2i", 0.1874, 0.8144, 0.3899], ["Cl", "2i", 0.3239, 0.2951, 0.5212], ["Cl", "2i", 0.4816, 0.2272, 0.0521]], "relaxed_in": "r²SCAN+U+rVV10 (U = 2.7 eV on Mo)", "starting_structure": "a calculated one from the Alexandria database"}, "values": {"magnetic_order": "ferromagnetic", "kind_of_order_is_decided_in_this_method": false, "net_moment_μB_per_formula_unit": 1.0, "magnetisation_T": 0.037, "site_moments_μB": {"Ag": -0.19, "Mo": 1.42, "Cl3": -0.05, "Cl4": -0.2}, "spin_polarisation_at_fermi_level_percent": 89, "whole_band_gap_of_the_insulating_spin_eV": 2.09, "list_of_orders": [{"order": "parallel spins", "energy_meV_per_magnetic_atom": 0}, {"order": "spins opposed in all of the Mo–Mo pairs at 6.39 Å, none at 6.51 Å and all at 7.80 Å", "energy_meV_per_magnetic_atom": 6.4}, {"order": "spins opposed in all of the Mo–Mo pairs at 6.39 Å, all at 6.51 Å and none at 7.80 Å", "energy_meV_per_magnetic_atom": 13.0}, {"order": "spins opposed in all of the Mo–Mo pairs at 6.39 Å, none at 6.51 Å and none at 7.80 Å", "energy_meV_per_magnetic_atom": 16.4}]}, "ground_state": {"method": "r²SCAN+U+rVV10", "program": "dft", "energy_above_hull_meV_per_atom": 56}, "notes_on_the_results": {"notes": ["By their coarse meshes of k-points, the list's energies can be several meV off.", "The crystal's relaxation moved far from the starting structure.", "The magnetic order is undecided, since the lowest states are too close to rank with confidence. One of them has opposed spins and no net moment, and the values are for another.", "This is the lowest state found from 23 collinear starts. The list's distances and energies, per Mo, are from rougher runs with fewer k-points, on the structure relaxed from parallel spins. With the full k-points, and relaxed only where that promised a gain, the best other state lies 2.5 meV per Mo higher. The list leaves out further states, from +20 up.", "The electrons with a U may settle in several states, and this is the lowest that a search found in this cell.", "It is a half-metal, with its gap in the minority spin. The polarisation's average reaches an edge of that gap, so the polarisation isn't a half-metal's 100% in the other spin, and the crystal may only be near one.", "The crystal comes out as a metal with its U, which suits insulators: a U favours moments, and an order of charges or orbitals that would open a gap can be missed."]}}